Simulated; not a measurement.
{"formula": "Ba2BiScTi2O9", "space_group": "Cmmm", "property": "refractive index and optical absorption", "method": {"name": "r²SCAN with spin–orbit coupling, by independent particles, with the shift that would give HSE06's gap without the coupling, and without excitons, local fields or phonons", "program": "dft", "known_error": "In our tests it missed 15 measured gaps of compounds of Tl, Pb or Bi by 0.4 eV on average, mostly too low, and eight refractive indices were 4% too high."}, "notes": ["Each transition is smeared by 0.1 eV, which limits how well an onset is placed.", "The onsets share the error of HSE06's gap. In our tests on 25 oxides of early transition metals to which it gave 2 to 4 eV, HSE06 missed the measured gap, mostly an edge of absorption, by 0.4 eV on average, and was usually too wide.", "The remaining notes are on the crystal's structure and ground state.", "With spin–orbit coupling a gap in r²SCAN is usually too narrow, so it needn't be nearer the real one than the gap without."], "values": {"refractive_index_at_long_wavelengths": 2.42, "electronic_permittivity": 5.88, "refractive_index_at_589_nm": 2.56, "refractive_index_at_589_nm_by_polarisation": {"along a": 2.55, "along b": 2.58, "along c": 2.56}, "birefringence_at_long_wavelengths": 0.028, "birefringence_at_589_nm": 0.031, "abbe_number": 12, "onset_of_direct_absorption_at_1_per_μm_eV": 3.32, "onset_above_band_gap_eV": 0.51, "onset_of_direct_absorption_at_10_per_μm_eV": 3.5, "direct_absorption_at_589_nm_per_μm": 0, "efficiency_of_an_ideal_solar_cell_0.5_μm_thick_by_direct_absorption_percent": 1.8}, "structure": {"cell": {"a": 5.712, "b": 16.889, "c": 4.007}, "sites": [["Ba", "4i", 0, 0.3331, 0], ["Bi", "2a", 0, 0, 0], ["Sc", "2c", 0.5, 0, 0.5], ["Ti", "4j", 0, 0.1659, 0.5], ["O", "2b", 0.5, 0, 0], ["O", "4f", 0.25, 0.25, 0.5], ["O", "4i", 0, 0.1631, 0], ["O", "8q", 0.2294, 0.0831, 0.5]], "relaxed_in": "r²SCAN", "starting_structure": "a calculated one from the Alexandria database"}, "ground_state": {"method": "r²SCAN", "program": "dft", "energy_above_hull_meV_per_atom": 87, "magnetic_order": "none"}, "notes_on_the_results": {"notes": ["Every transition is moved up by 1.00 eV, which without the coupling would make the least direct gap 3.79 eV, as in HSE06. The coupling narrows r²SCAN's least direct gap by 0.47 eV, to 2.32 eV, which the shift makes 3.32 eV. It narrows r²SCAN's band gap by 0.67 eV, and the same change turns the 3.48 eV in HSE06 into 2.81 eV.", "All polarisations reach 1 per μm together, at 3.32 eV.", "Up to 10 eV, the mean ε₂, smoothed by 0.1 eV, has peaks of 5.8 at 4.0 eV and 7.0 at 5.3 eV.", "Sunlight (AM1.5G) offers 3.0 mA/cm² above the band gap of 2.81 eV, of which a film 500 nm thick on a mirror, with no reflection at its front, absorbs 0.8 by direct transitions. With only the radiative loss of a perfect absorber with that gap, a film's efficiency would be 1.8%. With so indirect a gap a real film also absorbs with a phonon's help, as silicon does, and could be far more efficient.", "Without the coupling, by the same functional and shift, absorption would reach 1 per μm at 3.95 eV, which is 0.47 eV above its band gap of 3.48 eV; the spread between polarisations would be 0.12 eV; the index at 589 nm would be 2.48; the Abbe number would be 17.6; a film's efficiency would be 0.1%.", "The remaining notes are on the crystal's structure and ground state.", "Without spin–orbit coupling, a wide gap in r²SCAN of an oxide of Bi is typically within about 10% of the measured edge of absorption."]}, "run_times": {"this_property": ["r²SCAN single point (15 atoms, 48 k-points): 12 s on 4 vCPUs (AMD EPYC).", "HSE06 single point with band energies (15 atoms, 48 k-points, bands at 7 k-points): 20 s on 16 vCPUs (AMD EPYC).", "r²SCAN+SOC single point with band energies (15 atoms, 48 k-points, with a search for the band edges over many further k-points): 16 s on 16 vCPUs (AMD EPYC).", "r²SCAN+SOC single point with independent-particle optics (15 atoms, 60 k-points, 3,840-point k-mesh for the optics, 260 bands): 15 min on 16 vCPUs (AMD EPYC).", "r²SCAN single point with independent-particle optics (15 atoms, 60 k-points, 3,840-point k-mesh for the optics, 130 bands): 80 s on 16 vCPUs (AMD EPYC).", "r²SCAN single point with independent-particle optics (15 atoms, 105 k-points, 130 bands, k·p interpolation between the k-points): 65 s on 4 vCPUs (AMD EPYC).", "Together these used 4.5 vCPU-hours."]}}